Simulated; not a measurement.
{"formula": "C4H11NO3S", "space_group": "P2_1/c", "property": "effective masses", "method": {"name": "r²SCAN+rVV10 without spin–orbit coupling or phonons, as the bare bands' conductivity masses, averaged over each edge's carriers at 300 K", "program": "The DFT code and BoltzTraP2 26.3.1"}, "notes": ["A carrier's mass is the harmonic mean over directions.", "The distance to the next band is the least at one k-point, among the states within 0.1 eV of the edge.", "Values are capped at 50 mₑ. A heavier mass is only rough, and the interpolation's noise can make it far too light.", "Coordinates of k are in the reciprocal axes of the conventional cell.", "The remaining notes are on the crystal's structure and ground state.", "In a crystal of molecules, the gap in r²SCAN+rVV10 was typically 35 to 45% narrower than by G₀W₀ in our tests."], "caution": "Some of these results are doubtful; see the notes after them.", "values": {"electron_mass_mₑ": 1.9, "electron_masses_by_direction_mₑ": {"along b": 1.7, "at 18° from [10−1]": 1.9, "at 9° from [101]": 2.1}, "electron_density_of_states_mass_mₑ": 1.9, "effective_density_of_conduction_states_at_300_K_per_cm3": 6.6e+19, "conduction_bottom_at": "Γ", "distance_to_the_next_conduction_band_eV": 0.0, "hole_mass_mₑ": 9.6, "hole_masses_by_direction_mₑ": {"at 21° from [101]": 3.5, "at 7° from [10−1]": 46, "along b": "over 50"}, "hole_density_of_states_mass_mₑ": 14, "effective_density_of_valence_states_at_300_K_per_cm3": 1.3e+21, "valence_top_at": "zone-boundary point k = (0.5, 0, 0)", "distance_to_the_next_valence_band_eV": 0.0}, "structure": {"cell": {"a": 5.234, "b": 14.609, "c": 8.641, "beta": 90.48}, "sites": [["C", "4e", 0.1589, 0.1214, 0.1517], ["C", "4e", 0.179, 0.5078, 0.8364], ["C", "4e", 0.282, 0.029, 0.1839], ["C", "4e", 0.2994, 0.5965, 0.891], ["H", "4e", 0.0282, 0.0169, 0.6734], ["H", "4e", 0.0449, 0.615, 0.3754], ["H", "4e", 0.034, 0.6765, 0.7721], ["H", "4e", 0.1803, 0.1665, 0.2522], ["H", "4e", 0.2116, 0.0438, 0.4262], ["H", "4e", 0.2338, 0.6145, 1.0066], ["H", "4e", 0.2433, 0.5184, 0.5885], ["H", "4e", 0.2905, 0.7342, 0.8432], ["H", "4e", 0.3111, 0.6703, 0.6816], ["H", "4e", 0.4897, 0.0365, 0.1921], ["H", "4e", 0.5074, 0.5931, 0.8922], ["O", "4e", 0.1722, 0.2271, 0.4964], ["O", "4e", 0.2411, 0.1309, 0.8523], ["O", "4e", 0.4285, 0.6867, 0.4754], ["N", "4e", 0.2287, 0.6748, 0.7893], ["S", "4e", 0.2922, 0.1827, -0.0054]], "relaxed_in": "r²SCAN+rVV10", "starting_structure": "a measured one from the Crystallography Open Database"}, "ground_state": {"method": "r²SCAN+rVV10", "program": "dft", "energy_above_hull_meV_per_atom": 95, "magnetic_order": "none"}, "notes_on_the_results": {"notes": ["Holes, whose edge lies at the zone-boundary point k = (0.5, 0, 0): 3.47 mₑ at 21° from [101], 45.8 at 7° from [10−1] and 240 along b, with a harmonic mean of 9.56. Their density-of-states mass, with all bands and valleys, is 13.8 mₑ. Two bands meet at the edge, to within 5 meV."], "on_the_method": {"known_error": "We have no test on crystals of molecules or on bands as narrow as its holes', whose masses depend strongly on the functional, and whose real carriers often hop as small polarons."}}, "run_times": {"this_property": ["r²SCAN+rVV10 single point with band energies, 7 runs (80 atoms, 16 k-points): from 5 s (bands at 1 k-point) to 41 s (bands at 320 k-points) on 16 vCPUs, summing to 3.0 min.", "BoltzTraP2, band interpolation and Boltzmann transport (80 atoms, 8 bands, 593 irreducible k-points): 12 s on 4 vCPUs (AMD EPYC).", "Together these used 49 vCPU-minutes."]}}